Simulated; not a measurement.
{"formula": "Sr3Au9In2", "space_group": "Immm", "property": "orbital make-up of the electronic states", "method": {"name": "r²SCAN, with Löwdin's projections of the states", "program": "our DFT code", "known_error": "In our tests on 61 crystals, our DFT code and VASP agreed within 0.05 eV on a centre and 1 point on a share nine times in ten, but another choice of orbitals often changes a share by 10 to 60% of itself, and typically moves a centre by 0.1 eV, or by 0.3 for an early metal's d and 0.7 for a metal's p."}, "notes": ["Our DFT code projects the states on free atoms' orbitals, made orthogonal by Löwdin's method, and our own script averages over energy, so counts and shares are approximate.", "A shell's centre is the mean energy of the middle 80% of its filled states, over all its element's atoms, and its marks are the means around their 10% and 90% points. Its count includes its share of the bonds, so a formally empty shell has one too.", "Energies are from the Fermi level, and states are counted down to −12 eV, or −17 for In 5s and In 5p. A shell may have gaps between its marks, so its centre is a mean and needn't be a level. Weight in a distant band can pull a mark far out, and the centre too.", "Densities of states are of both spins, and are converged to about 5%, except beside narrow peaks and in dips. Those at the Fermi level are averaged over about 0.1 eV, so beside a steep edge they take in its tail.", "The rest of the states lies in shells that aren't named, such as most elements' outer s, or in no orbital, as between the atoms. Most metals' empty p shells aren't projected on, so their neighbours' counts and shares take in part of that weight.", "The empty d shell of Sr is projected on for the shares, and not for the counts.", "The d shell of Sr is wide enough to take in part of the neighbours' states, so its weight at the Fermi level can be too high.", "These states are calculated without spin–orbit coupling, which would split Au 5d and In 5p."], "values": {"filled_shells": {"Au 5d": {"electrons_per_atom": 9.8, "centre_eV": -4.42, "lower_mark_eV": -5.7, "upper_mark_eV": -2.9}, "In 5s": {"electrons_per_atom": 1.5, "centre_eV": -5.52, "lower_mark_eV": -8.3, "upper_mark_eV": -1.0}, "In 5p": {"electrons_per_atom": 2.4, "centre_eV": -3.43, "lower_mark_eV": -6.5, "upper_mark_eV": -0.3}}, "states_at_the_fermi_level_per_eV_per_atom": 0.34, "mean_states_per_eV_per_atom_in_ranges_from_the_fermi_level": {"−1.5 to 0 eV": 0.32, "−0.3 to 0 eV": 0.37, "0 to 0.3 eV": 0.32, "0 to 1.5 eV": 0.38}, "shares_at_the_fermi_level_percent": {"In 5p": 28, "Sr 4d": 21, "Au 5d": 13, "In 5s": 4, "the rest": 34}, "states_at_the_fermi_level_per_eV_per_atom_of_its_element": {"Sr 4d": 0.34, "Au 5d": 0.067, "In 5s": 0.094, "In 5p": 0.67}}, "structure": {"cell": {"a": 4.619, "b": 9.958, "c": 13.965}, "sites": [["Sr", "2a", 0, 0, 0], ["Sr", "4i", 0, 0, 0.2884], ["Au", "2d", 0.5, 0, 0.5], ["Au", "8l", 0, 0.2905, 0.137], ["Au", "8l", 0, 0.3632, 0.3428], ["In", "4h", 0, 0.1862, 0.5]], "relaxed_in": "r²SCAN", "starting_structure": "a calculated one from the Alexandria database"}, "ground_state": {"method": "r²SCAN", "program": "our DFT code", "energy_above_hull_meV_per_atom": 16, "magnetic_order": "none"}, "notes_on_the_results": {"notes": ["Within 1.5 eV of the Fermi level the density of states, per eV and atom and averaged over about 0.1 eV, is highest (0.46) at +0.55 eV. Within 1.5 eV of the Fermi level it is lowest (0.28) at −0.75 eV."]}, "run_times": {"this_property": ["Our DFT code, r²SCAN single point with density of states, 2 runs (14 atoms, 9×9×9 k-mesh, 16×16×16 k-mesh for the density of states): 3.0 to 3.2 min each on 16 vCPUs (AMD EPYC).", "Of these, the runs added for the analysis of the shells (methods run: r²SCAN) used 52 vCPU-minutes.", "Of these, the runs added for the analysis of the Fermi level (methods run: r²SCAN) used 48 vCPU-minutes.", "A calculation may also rest on runs that weren't added for it."]}}